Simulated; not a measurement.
{"pair": "F–Tl", "atomic_numbers": [9, 81], "series": ["Short-range repulsion between F and another atom", "Short-range repulsion between Tl and another atom"], "about": "The energy of two neutral atoms as they're pushed together, over that of the separate atoms in the same method. It sets how an ion scatters and slows in plasma etching, sputtering and implantation. Each value is that of the lowest electronic state found with the nuclei at rest. A real collision can be too fast to stay in that state, and can eject electrons, and in a solid the neighbours change the last few eV.", "method": "All-electron calculations in PySCF, spin-unrestricted, with scalar relativity (spin-free X2C), Gaussian nuclei, density fitting and no spin–orbit coupling. The basis is Dyall's uncontracted all-electron triple-zeta one, to which we added even-tempered diffuse functions, and d and f functions in its gaps. It has no counterpoise correction. Of the functionals, r²SCAN is the main one, and only ωB97M-V has a term for dispersion.", "search": "At each distance r²SCAN searched the spins and the numbers of filled σ, π, δ and φ orbitals, in the like double-zeta basis, with real orbitals and the symmetry C2v. It moved one electron at a time, tried the neighbouring distances' configurations and orbitals, and tried opposite spins on the two atoms. The other methods ranked up to twelve of its configurations within 2 eV of its lowest, in that basis. Its own lowest few and each of theirs were then run in the triple-zeta basis, where each method gives its lowest. They all start from r²SCAN's orbitals, so they can miss a state that it puts higher or lacks, as where Hartree–Fock would part the two spins further, or slide into another of the same symmetry. No solution's stability was tested, so one may be a saddle point, and too high. For each free atom, up to eight within 2 eV were run in every method. A d-block atom was also run from every high-spin filling of its s and d orbitals, and of their hybrids. Under about 100 eV, Hartree–Fock then made a like search of its own for the pair, and gives the lower of its two results. MP2 and CCSD(T) weren't run on that search's states.", "correlated_methods": "CCSD(T) is unrestricted MP2 in the triple-zeta basis, plus the difference between CCSD(T) and MP2 in the double-zeta one, without its highest empty orbitals. For the pair it's the lowest over the configurations that are lowest in r²SCAN, ωB97M-V or MP2. A run with an amplitude over 0.6 has broken down, and isn't counted, for the pair or for an atom. CCSD(T) also needs the same Hartree–Fock determinant in both bases. So under 100 eV it isn't given where a jump in the difference between their MP2 correlation energies suggests otherwise, as at about 0.2% of points. MP2 and CCSD(T) correlate the outer 20 of the 90 electrons, and are given only at distances where a gap still lies between those and the rest. In MP2 tests of four heavy pairs that freeze shallow shells, that raised the repulsion by up to 4% at 20 to 110 eV, and by up to 16% at a few eV.", "formulas": "ZBL, Kr–C and Molière aren't calculations of this pair. They're the general screened Coulomb formulas that simulators of sputtering and implantation use, with the last two on Firsov's screening length, as in SDTrimSP's manual (Mutzke et al., report IPP 2019-02).", "numerical_checks": "A sample of 89 pairs was searched again, about twice as widely. Atoms with open d shells are the hardest to search, and there is one such atom in 39 of those pairs, and two in 14. Of the sample's 1845 distances, the second search was over 0.05 eV lower at 5 (at worst by 0.08 eV, for Mg–La at 2.2 Å, or 4% of its energy of 2.11 eV), and the first at 4 (at worst by 0.12 eV, for Br–Zr at 2 Å, or 7.1% of its energy of -1.67 eV). At 24 test geometries of 12 pairs, a much finer grid, exact integrals on the same density, and dropping fewer nearly dependent functions each moved r²SCAN's repulsion by at most 0.004 eV, and at most 0.7%.", "lab_check": "This sort of pair hasn't been checked against measurements, which we have only for pairs of noble gases. Pairs of noble gases missed our check against 26 curves of 14 pairs, which were fitted to the scattering of fast beams between 1954 and 1974, and mostly come from one review (Leonas, Sov. Phys. Usp. 15, 266 (1973)). At the middles of those curves, from 0.4 to 78 eV, r²SCAN's closest approach is off by a mean 5.4% (the mark was 5%, the signed mean is +3.7% and the worst 13%), CCSD(T)'s by 5.4% and the ZBL formula's by 9.7%. In its changes between pairs, of a mean 0.61 Å, r²SCAN is off by 21% (the mark was a third), with the right sign in 219 of the 222 over 0.1 Å.", "doubts": ["All the methods lack spin–orbit coupling, which is strong in Tl. In rough tests of six pairs with W, Pt, Pb or Bi (smeared r²SCAN without spin, in the double-zeta basis), it raised the repulsion by 8 to 48% at 2 to 5 eV, and moved it by up to 5% near 35 eV, and by at most 0.6% over 200 eV. So the last few eV are probably too low, and the free atom's spin needn't be the real one's."], "free_atoms_in_r²SCAN": {"F": {"spin": 1, "highest_filled_level_eV": -10.77}, "Tl": {"spin": 1, "highest_filled_level_eV": -2.89}}, "energies_eV": [{"distance_Å": 0.25, "r²SCAN": 7058.7, "LDA": 7046.9, "PBE0": 7057.3, "ωB97M-V": 7060.0, "Hartree–Fock": 7065.4, "MP2": 7063.1, "CCSD(T)": 7063.5, "ZBL": 7641.1, "Kr–C": 7101.9, "Molière": 7155.5}, {"distance_Å": 0.3, "r²SCAN": 4543.8, "LDA": 4534.7, "PBE0": 4542.4, "ωB97M-V": 4544.4, "Hartree–Fock": 4547.0, "MP2": 4545.0, "CCSD(T)": 4545.5, "ZBL": 4956.2, "Kr–C": 4602.9, "Molière": 4817.3}, {"distance_Å": 0.35, "r²SCAN": 3061.7, "LDA": 3053.6, "PBE0": 3060.6, "ωB97M-V": 3062.3, "Hartree–Fock": 3064.9, "MP2": 3062.8, "CCSD(T)": 3063.3, "ZBL": 3355.4, "Kr–C": 3107.9, "Molière": 3392.9}, {"distance_Å": 0.4, "r²SCAN": 2146.6, "LDA": 2139.0, "PBE0": 2145.5, "ωB97M-V": 2147.0, "Hartree–Fock": 2149.7, "MP2": 2148.0, "CCSD(T)": 2148.3, "ZBL": 2348.9, "Kr–C": 2165.4, "Molière": 2466.2}, {"distance_Å": 0.45, "r²SCAN": 1545.7, "LDA": 1538.9, "PBE0": 1544.8, "ωB97M-V": 1546.2, "Hartree–Fock": 1548.6, "MP2": 1547.6, "CCSD(T)": 1547.8, "ZBL": 1689.2, "Kr–C": 1547.3, "Molière": 1833.5}, {"distance_Å": 0.5, "r²SCAN": 1131.5, "LDA": 1125.3, "PBE0": 1130.5, "ωB97M-V": 1131.8, "Hartree–Fock": 1133.9, "MP2": 1133.3, "CCSD(T)": 1133.4, "ZBL": 1241.8, "Kr–C": 1129.0, "Molière": 1386.1}, {"distance_Å": 0.6, "r²SCAN": 628.8, "LDA": 623.6, "PBE0": 628.1, "ωB97M-V": 629.3, "Hartree–Fock": 631.7, "MP2": 630.5, "CCSD(T)": 630.7, "ZBL": 706.8, "Kr–C": 632.3, "Molière": 820.4}, {"distance_Å": 0.7, "r²SCAN": 366.1, "LDA": 361.8, "PBE0": 365.6, "ωB97M-V": 366.5, "Hartree–Fock": 369.1, "MP2": 367.4, "CCSD(T)": 367.7, "ZBL": 423.9, "Kr–C": 373.2, "Molière": 501.5}, {"distance_Å": 0.8, "r²SCAN": 221.1, "LDA": 217.6, "PBE0": 220.8, "ωB97M-V": 221.6, "Hartree–Fock": 223.9, "MP2": 222.1, "CCSD(T)": 222.5, "ZBL": 264.2, "Kr–C": 229.0, "Molière": 313.5}, {"distance_Å": 0.9, "r²SCAN": 136.8, "LDA": 133.8, "PBE0": 136.5, "ωB97M-V": 137.2, "Hartree–Fock": 139.3, "MP2": 137.5, "CCSD(T)": 137.9, "ZBL": 169.7, "Kr–C": 144.6, "Molière": 199.1}, {"distance_Å": 1.0, "r²SCAN": 85.83, "LDA": 83.31, "PBE0": 85.7, "ωB97M-V": 86.33, "Hartree–Fock": 88.27, "MP2": 86.35, "CCSD(T)": 86.84, "ZBL": 111.8, "Kr–C": 93.41, "Molière": 128.1}, {"distance_Å": 1.1, "r²SCAN": 53.25, "LDA": 50.94, "PBE0": 53.15, "ωB97M-V": 53.61, "Hartree–Fock": 55.67, "MP2": 53.44, "CCSD(T)": 53.99, "ZBL": 75.13, "Kr–C": 61.34, "Molière": 83.25}, {"distance_Å": 1.2, "r²SCAN": 31.73, "LDA": 29.4, "PBE0": 31.54, "ωB97M-V": 31.71, "Hartree–Fock": 34.2, "MP2": 31.46, "CCSD(T)": 31.95, "ZBL": 51.45, "Kr–C": 40.8, "Molière": 54.55}, {"distance_Å": 1.3, "r²SCAN": 17.47, "LDA": 15.51, "PBE0": 17.39, "ωB97M-V": 17.47, "Hartree–Fock": 19.7, "MP2": 17.17, "CCSD(T)": 17.59, "ZBL": 35.82, "Kr–C": 27.42, "Molière": 36.0}, {"distance_Å": 1.4, "r²SCAN": 8.409, "LDA": 6.717, "PBE0": 8.402, "ωB97M-V": 8.419, "Hartree–Fock": 10.47, "MP2": 8.096, "CCSD(T)": 8.466, "ZBL": 25.33, "Kr–C": 18.57, "Molière": 23.9}, {"distance_Å": 1.5, "r²SCAN": 2.712, "LDA": 1.22, "PBE0": 2.764, "ωB97M-V": 2.737, "Hartree–Fock": 4.691, "MP2": 2.409, "CCSD(T)": 2.744, "ZBL": 18.16, "Kr–C": 12.66, "Molière": 15.94}, {"distance_Å": 1.6, "r²SCAN": -0.814, "LDA": -2.162, "PBE0": -0.719, "ωB97M-V": -0.777, "Hartree–Fock": 1.136, "MP2": -1.105, "CCSD(T)": -0.79, "ZBL": 13.19, "Kr–C": 8.681, "Molière": 10.69}, {"distance_Å": 1.8, "r²SCAN": -4.19, "LDA": -5.357, "PBE0": -4.044, "ωB97M-V": -4.136, "Hartree–Fock": -2.215, "MP2": -4.46, "CCSD(T)": -4.162, "ZBL": 7.201, "Kr–C": 4.133, "Molière": 4.854}], "closest_approach": {"about": "The turning point of a head-on collision with that energy in the centre-of-mass frame, by interpolating each method's energies.", "values": [{"energy_eV": 1, "distance_Å": {"r²SCAN": 1.542, "LDA": 1.505, "PBE0": 1.544, "ωB97M-V": 1.543, "Hartree–Fock": 1.605, "MP2": 1.534, "CCSD(T)": 1.543, "ZBL": 2.548, "Kr–C": 2.192, "Molière": 2.21}, "formulas'_errors_in_%_of_r²SCAN's_distance": {"ZBL": 65.2, "Kr–C": 42.2, "Molière": 43.3}, "of_the_methods_but_Hartree–Fock": {"spread_in_%_of_r²SCAN's_distance": 2.5, "against_ZBL": "all stop the atoms closer together"}}, {"energy_eV": 3, "distance_Å": {"r²SCAN": 1.494, "LDA": 1.462, "PBE0": 1.495, "ωB97M-V": 1.494, "Hartree–Fock": 1.541, "MP2": 1.487, "CCSD(T)": 1.494, "ZBL": 2.115, "Kr–C": 1.888, "Molière": 1.924}, "formulas'_errors_in_%_of_r²SCAN's_distance": {"ZBL": 41.6, "Kr–C": 26.4, "Molière": 28.8}, "of_the_methods_but_Hartree–Fock": {"spread_in_%_of_r²SCAN's_distance": 2.2, "against_ZBL": "all stop the atoms closer together"}}, {"energy_eV": 10, "distance_Å": {"r²SCAN": 1.379, "LDA": 1.357, "PBE0": 1.378, "ωB97M-V": 1.379, "Hartree–Fock": 1.407, "MP2": 1.375, "CCSD(T)": 1.38, "ZBL": 1.69, "Kr–C": 1.562, "Molière": 1.617}, "formulas'_errors_in_%_of_r²SCAN's_distance": {"ZBL": 22.6, "Kr–C": 13.3, "Molière": 17.3}, "of_the_methods_but_Hartree–Fock": {"spread_in_%_of_r²SCAN's_distance": 1.6, "against_ZBL": "all stop the atoms closer together"}}, {"energy_eV": 30, "distance_Å": {"r²SCAN": 1.21, "LDA": 1.197, "PBE0": 1.209, "ωB97M-V": 1.21, "Hartree–Fock": 1.225, "MP2": 1.208, "CCSD(T)": 1.211, "ZBL": 1.351, "Kr–C": 1.277, "Molière": 1.344}, "formulas'_errors_in_%_of_r²SCAN's_distance": {"ZBL": 11.6, "Kr–C": 5.5, "Molière": 11.1}, "of_the_methods_but_Hartree–Fock": {"spread_in_%_of_r²SCAN's_distance": 1.2, "against_ZBL": "all stop the atoms closer together"}}, {"energy_eV": 100, "distance_Å": {"r²SCAN": 0.967, "LDA": 0.962, "PBE0": 0.967, "ωB97M-V": 0.968, "Hartree–Fock": 0.973, "MP2": 0.969, "CCSD(T)": 0.97, "ZBL": 1.027, "Kr–C": 0.984, "Molière": 1.057}, "formulas'_errors_in_%_of_r²SCAN's_distance": {"ZBL": 6.2, "Kr–C": 1.7, "Molière": 9.3}, "of_the_methods_but_Hartree–Fock": {"spread_in_%_of_r²SCAN's_distance": 0.8, "against_ZBL": "all stop the atoms closer together"}}, {"energy_eV": 300, "distance_Å": {"r²SCAN": 0.739, "LDA": 0.736, "PBE0": 0.739, "ωB97M-V": 0.739, "Hartree–Fock": 0.741, "MP2": 0.74, "CCSD(T)": 0.74, "ZBL": 0.772, "Kr–C": 0.744, "Molière": 0.81}, "formulas'_errors_in_%_of_r²SCAN's_distance": {"ZBL": 4.6, "Kr–C": 0.7, "Molière": 9.6}, "of_the_methods_but_Hartree–Fock": {"spread_in_%_of_r²SCAN's_distance": 0.5, "against_ZBL": "all stop the atoms closer together"}}, {"energy_eV": 1000, "distance_Å": {"r²SCAN": 0.52, "LDA": 0.519, "PBE0": 0.52, "ωB97M-V": 0.52, "Hartree–Fock": 0.521, "MP2": 0.521, "CCSD(T)": 0.521, "ZBL": 0.537, "Kr–C": 0.52, "Molière": 0.561}, "formulas'_errors_in_%_of_r²SCAN's_distance": {"ZBL": 3.2, "Kr–C": 0.0, "Molière": 7.9}, "of_the_methods_but_Hartree–Fock": {"spread_in_%_of_r²SCAN's_distance": 0.3, "against_ZBL": "all stop the atoms closer together"}}, {"energy_eV": 3000, "distance_Å": {"r²SCAN": 0.3527, "LDA": 0.3524, "PBE0": 0.3527, "ωB97M-V": 0.3528, "Hartree–Fock": 0.3529, "MP2": 0.3528, "CCSD(T)": 0.3528, "ZBL": 0.3652, "Kr–C": 0.3547, "Molière": 0.3688}, "formulas'_errors_in_%_of_r²SCAN's_distance": {"ZBL": 3.5, "Kr–C": 0.6, "Molière": 4.6}, "of_the_methods_but_Hartree–Fock": {"spread_in_%_of_r²SCAN's_distance": 0.1, "against_ZBL": "all stop the atoms closer together"}}]}, "momentum_transfer_cross_section": {"about": "The classical scattering integral of 1 − cos θ over the impact area, at that energy in the centre-of-mass frame, by our own quadrature. A calculated curve counts only where it's positive, so the pair's attraction is left out. The nuclear stopping is the energy that the moving atom loses to one at rest, integrated over the impact area, and so is that area times half its loss in a head-on collision. It's for the elements' mean masses, and leaves out electronic stopping.", "values": [{"energy_eV": 100, "area_Å²": {"r²SCAN": 3.46, "LDA": 3.41, "PBE0": 3.46, "ωB97M-V": 3.47, "Hartree–Fock": 3.51, "MP2": 3.47, "CCSD(T)": 3.48, "ZBL": 3.92, "Kr–C": 3.58, "Molière": 4.08}, "formulas'_errors_in_%_of_r²SCAN's_area": {"ZBL": 13.4, "Kr–C": 3.6, "Molière": 17.9}, "nuclear_stopping": {"F on Tl": {"energy_in_the_laboratory_eV": 109, "eV_Å²": {"r²SCAN": 58.9, "ZBL": 66.7}}, "Tl on F": {"energy_in_the_laboratory_eV": 1176, "eV_Å²": {"r²SCAN": 633.0, "ZBL": 718.0}}}}, {"energy_eV": 300, "area_Å²": {"r²SCAN": 2.1, "LDA": 2.08, "PBE0": 2.1, "ωB97M-V": 2.1, "Hartree–Fock": 2.11, "MP2": 2.1, "CCSD(T)": 2.1, "ZBL": 2.29, "Kr–C": 2.12, "Molière": 2.49}, "formulas'_errors_in_%_of_r²SCAN's_area": {"ZBL": 9.1, "Kr–C": 1.0, "Molière": 18.7}, "nuclear_stopping": {"F on Tl": {"energy_in_the_laboratory_eV": 328, "eV_Å²": {"r²SCAN": 107.0, "ZBL": 117.0}}, "Tl on F": {"energy_in_the_laboratory_eV": 3527, "eV_Å²": {"r²SCAN": 1150.0, "ZBL": 1260.0}}}}, {"energy_eV": 1000, "area_Å²": {"r²SCAN": 1.08, "LDA": 1.08, "PBE0": 1.08, "ωB97M-V": 1.08, "Hartree–Fock": 1.08, "MP2": 1.08, "CCSD(T)": 1.08, "ZBL": 1.16, "Kr–C": 1.08, "Molière": 1.28}, "formulas'_errors_in_%_of_r²SCAN's_area": {"ZBL": 7.0, "Kr–C": -0.1, "Molière": 18.2}, "nuclear_stopping": {"F on Tl": {"energy_in_the_laboratory_eV": 1093, "eV_Å²": {"r²SCAN": 184.0, "ZBL": 197.0}}, "Tl on F": {"energy_in_the_laboratory_eV": 11758, "eV_Å²": {"r²SCAN": 1980.0, "ZBL": 2110.0}}}}, {"energy_eV": 3000, "area_Å²": {"r²SCAN": 0.528, "LDA": 0.526, "PBE0": 0.527, "ωB97M-V": 0.528, "Hartree–Fock": 0.528, "MP2": 0.528, "CCSD(T)": 0.528, "ZBL": 0.561, "Kr–C": 0.528, "Molière": 0.596}, "formulas'_errors_in_%_of_r²SCAN's_area": {"ZBL": 6.4, "Kr–C": 0.2, "Molière": 13.0}, "nuclear_stopping": {"F on Tl": {"energy_in_the_laboratory_eV": 3279, "eV_Å²": {"r²SCAN": 269.0, "ZBL": 286.0}}, "Tl on F": {"energy_in_the_laboratory_eV": 35273, "eV_Å²": {"r²SCAN": 2900.0, "ZBL": 3080.0}}}}]}, "electronic_states": {"about": "In r²SCAN. The screening is the energy as a share of the bare nuclei's repulsion. The spin is the excess of electrons with one spin over those with the other, or 2S. Where S² is well over S(S + 1), the determinant mixes several spin states, and its spin needn't be the true ground state's. Other methods' spins are given where their lowest configuration's differs. A dipole is positive if the second atom's end is. The next configuration's energy is over the lowest's, and is given only where one that was run lies within 1 eV. It has to differ in its numbers of σ, π, δ or φ electrons, or of doubly filled orbitals.", "values": [{"distance_Å": 0.25, "screening": 0.168, "electrons": "32 σ, 38 π, 16 δ, 4 φ", "spin": 2, "S²": 2.01, "highest_filled_level_eV": -2.57, "dipole_D": -1.88, "next_configuration_eV": 0.64, "starts_tried": 9}, {"distance_Å": 0.3, "screening": 0.13, "electrons": "32 σ, 38 π, 16 δ, 4 φ", "spin": 2, "S²": 2.01, "highest_filled_level_eV": -2.32, "dipole_D": -3.15, "next_configuration_eV": 0.76, "starts_tried": 10}, {"distance_Å": 0.35, "screening": 0.102, "electrons": "32 σ, 38 π, 16 δ, 4 φ", "spin": 2, "S²": 2.01, "highest_filled_level_eV": -2.64, "dipole_D": -3.36, "next_configuration_eV": 0.59, "starts_tried": 10}, {"distance_Å": 0.4, "screening": 0.0818, "electrons": "33 σ, 37 π, 16 δ, 4 φ", "spin": 2, "S²": 2.01, "highest_filled_level_eV": -3.65, "dipole_D": 1.21, "next_configuration_eV": 0.74, "starts_tried": 12}, {"distance_Å": 0.45, "screening": 0.0663, "electrons": "33 σ, 37 π, 16 δ, 4 φ", "spin": 2, "S²": 2.01, "highest_filled_level_eV": -3.86, "dipole_D": 1.47, "starts_tried": 12}, {"distance_Å": 0.5, "screening": 0.0539, "electrons": "33 σ, 37 π, 16 δ, 4 φ", "spin": 2, "S²": 2.01, "highest_filled_level_eV": -4.52, "dipole_D": 2.08, "starts_tried": 11}, {"distance_Å": 0.6, "screening": 0.0359, "electrons": "32 σ, 38 π, 16 δ, 4 φ", "spin": 2, "S²": 2.0, "highest_filled_level_eV": -3.4, "dipole_D": -1.56, "next_configuration_eV": 0.85, "starts_tried": 11}, {"distance_Å": 0.7, "screening": 0.0244, "electrons": "32 σ, 38 π, 16 δ, 4 φ", "spin": 2, "S²": 2.01, "highest_filled_level_eV": -3.62, "dipole_D": -1.53, "starts_tried": 10}, {"distance_Å": 0.8, "screening": 0.0169, "electrons": "32 σ, 38 π, 16 δ, 4 φ", "spin": 2, "S²": 2.01, "highest_filled_level_eV": -3.42, "dipole_D": -1.37, "starts_tried": 10}, {"distance_Å": 0.9, "screening": 0.0117, "electrons": "32 σ, 38 π, 16 δ, 4 φ", "spin": 2, "S²": 2.01, "highest_filled_level_eV": -3.31, "dipole_D": -1.18, "starts_tried": 11}, {"distance_Å": 1.0, "screening": 0.00818, "electrons": "32 σ, 38 π, 16 δ, 4 φ", "spin": 2, "S²": 2.01, "highest_filled_level_eV": -3.23, "dipole_D": -1.09, "next_configuration_eV": 0.4, "starts_tried": 13}, {"distance_Å": 1.1, "screening": 0.00558, "electrons": "33 σ, 37 π, 16 δ, 4 φ", "spin": 2, "S²": 2.0, "highest_filled_level_eV": -2.85, "dipole_D": -3.46, "next_configuration_eV": 0.64, "starts_tried": 12}, {"distance_Å": 1.2, "screening": 0.00363, "electrons": "34 σ, 36 π, 16 δ, 4 φ", "spin": 0, "S²": 0.0, "highest_filled_level_eV": -2.93, "dipole_D": -4.86, "next_configuration_eV": 0.56, "starts_tried": 9}, {"distance_Å": 1.3, "screening": 0.00216, "electrons": "34 σ, 36 π, 16 δ, 4 φ", "spin": 0, "S²": 0.0, "highest_filled_level_eV": -3.69, "dipole_D": -3.39, "starts_tried": 8}, {"distance_Å": 1.4, "screening": 0.00112, "electrons": "34 σ, 36 π, 16 δ, 4 φ", "spin": 0, "S²": 0.0, "highest_filled_level_eV": -4.44, "dipole_D": -2.13, "starts_tried": 7}, {"distance_Å": 1.5, "screening": 0.000387, "electrons": "34 σ, 36 π, 16 δ, 4 φ", "spin": 0, "S²": 0.0, "highest_filled_level_eV": -5.11, "dipole_D": -1.03, "starts_tried": 6}, {"distance_Å": 1.6, "screening": -0.000124, "electrons": "34 σ, 36 π, 16 δ, 4 φ", "spin": 0, "S²": 0.0, "highest_filled_level_eV": -5.68, "dipole_D": -0.04, "starts_tried": 5}, {"distance_Å": 1.8, "screening": -0.000718, "electrons": "34 σ, 36 π, 16 δ, 4 φ", "spin": 0, "S²": 0.0, "highest_filled_level_eV": -6.5, "dipole_D": 1.72, "starts_tried": 5}]}, "convergence_with_the_basis": [{"distance_Å": 0.35, "r²SCAN_eV": {"double_zeta": 3086.3, "triple_zeta": 3061.7, "quadruple_zeta": 3059.1}, "triple_over_quadruple_in_%": 0.1}, {"distance_Å": 0.7, "r²SCAN_eV": {"double_zeta": 373.0, "triple_zeta": 366.1, "quadruple_zeta": 364.7}, "triple_over_quadruple_in_%": 0.4}, {"distance_Å": 1.2, "r²SCAN_eV": {"double_zeta": 32.17, "triple_zeta": 31.73, "quadruple_zeta": 31.69}, "triple_over_quadruple_in_%": 0.1}, {"distance_Å": 1.5, "r²SCAN_eV": {"double_zeta": 2.822, "triple_zeta": 2.712, "quadruple_zeta": 2.704}, "triple_over_quadruple_in_%": 0.3}], "against_VASP": {"about": "How close VASP's PAW files can come. These are other runs than those above: r²SCAN without spin and with Fermi smearing of 0.3 eV, for the pair and its atoms, so that both codes treat spin and occupations alike. The values are free energies. VASP had its PBE-made files, a cubic box of 11 Å and the stated cutoff. Its error is against PySCF with all electrons, and includes those of its frozen cores, its overlapping spheres, its cutoff and its box, and that of PySCF's basis. The box's reached 3.5% in tests with Cs, at 3 eV. VASP's error is given as a percentage only where the all-electron repulsion is over 3 eV. A null is a run that didn't converge or finish, as VASP's may not where its spheres overlap far.", "values": [{"distance_Å": 0.9, "all_electrons_eV": 136.7, "VASP_eV": {"F and Tl at 400 eV": 53.94, "F and Tl_d at 400 eV": 125.0, "F_h_GW and Tl_sv_GW at 900 eV": 152.9}, "error_in_%": {"F and Tl at 400 eV": -60.5, "F and Tl_d at 400 eV": -8.5, "F_h_GW and Tl_sv_GW at 900 eV": 11.9}}, {"distance_Å": 1.0, "all_electrons_eV": 85.57, "VASP_eV": {"F and Tl at 400 eV": 36.39, "F and Tl_d at 400 eV": 77.47, "F_h_GW and Tl_sv_GW at 900 eV": 92.86}, "error_in_%": {"F and Tl at 400 eV": -57.5, "F and Tl_d at 400 eV": -9.5, "F_h_GW and Tl_sv_GW at 900 eV": 8.5}}, {"distance_Å": 1.1, "all_electrons_eV": 52.91, "VASP_eV": {"F and Tl at 400 eV": 24.82, "F and Tl_d at 400 eV": 47.06, "F_h_GW and Tl_sv_GW at 900 eV": 56.46}, "error_in_%": {"F and Tl at 400 eV": -53.1, "F and Tl_d at 400 eV": -11.1, "F_h_GW and Tl_sv_GW at 900 eV": 6.7}}, {"distance_Å": 1.2, "all_electrons_eV": 31.3, "VASP_eV": {"F and Tl at 400 eV": 16.99, "F and Tl_d at 400 eV": 27.79, "F_h_GW and Tl_sv_GW at 900 eV": 32.76}, "error_in_%": {"F and Tl at 400 eV": -45.7, "F and Tl_d at 400 eV": -11.2, "F_h_GW and Tl_sv_GW at 900 eV": 4.7}}, {"distance_Å": 1.3, "all_electrons_eV": 17.17, "VASP_eV": {"F and Tl at 400 eV": 11.28, "F and Tl_d at 400 eV": 15.57, "F_h_GW and Tl_sv_GW at 900 eV": 17.59}, "error_in_%": {"F and Tl at 400 eV": -34.3, "F and Tl_d at 400 eV": -9.3, "F_h_GW and Tl_sv_GW at 900 eV": 2.4}}, {"distance_Å": 1.4, "all_electrons_eV": 8.128, "VASP_eV": {"F and Tl at 400 eV": 6.796, "F and Tl_d at 400 eV": 7.666, "F_h_GW and Tl_sv_GW at 900 eV": 8.254}, "error_in_%": {"F and Tl at 400 eV": -16.4, "F and Tl_d at 400 eV": -5.7, "F_h_GW and Tl_sv_GW at 900 eV": 1.5}}, {"distance_Å": 1.5, "all_electrons_eV": 2.437, "VASP_eV": {"F and Tl at 400 eV": 3.185, "F and Tl_d at 400 eV": 2.459, "F_h_GW and Tl_sv_GW at 900 eV": 2.509}}, {"distance_Å": 1.6, "all_electrons_eV": -1.088, "VASP_eV": {"F and Tl at 400 eV": 0.324, "F and Tl_d at 400 eV": -0.949, "F_h_GW and Tl_sv_GW at 900 eV": -1.034}}, {"distance_Å": 1.8, "all_electrons_eV": -4.462, "VASP_eV": {"F and Tl at 400 eV": -3.459, "F and Tl_d at 400 eV": -4.386, "F_h_GW and Tl_sv_GW at 900 eV": -4.443}}, {"distance_Å": 2.0, "all_electrons_eV": -5.445, "VASP_eV": {"F and Tl at 400 eV": -5.129, "F and Tl_d at 400 eV": -5.428, "F_h_GW and Tl_sv_GW at 900 eV": -5.447}}]}, "run_times": ["a free atom's levels in PySCF, in r²SCAN and then Hartree–Fock, to choose its frozen core, 2 runs (1 atoms): 3 to 9 s each on 16 vCPUs (AMD EPYC).", "all-electron runs of a free atom in PySCF: a search of its configurations in r²SCAN, and then LDA, PBE0, ωB97M-V, Hartree–Fock, MP2 and CCSD(T), 2 runs (1 atoms): 6 to 54 s each on 16 vCPUs (AMD EPYC).", "all-electron runs of the pair at each distance in PySCF: a search of its configurations in r²SCAN, and then LDA, PBE0, ωB97M-V, Hartree–Fock, MP2 and CCSD(T) (2 atoms): 1,258 s on 32 vCPUs (AMD EPYC).", "a search of the pair's configurations, in all-electron Hartree–Fock in PySCF (2 atoms): 783 s on 16 vCPUs (Intel Xeon).", "all-electron r²SCAN single points without spin in PySCF, of the pair and its atoms (2 atoms): 133 s on 16 vCPUs (AMD EPYC)."]}